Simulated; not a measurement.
{"formula": "As2S3", "space_group": "P2_1/c", "property": "relaxed structure and ground state", "method": {"name": "LDA", "program": "dft", "in_general": "The crystal is relaxed with density functional theory in a plane-wave PAW code, using LDA, the local density approximation, with spin. DFT starts from a learned potential's guess (PET-MAD or PET-OMat) where that lies near the starting structure, and from the starting structure too where the guess goes far. A few collinear magnetic orders are tried wherever a moment survives, and the relaxation keeps the starting symmetry unless such an order lowers it. All this is at 0 K, for perfectly ordered crystals, without zero-point energy, spin–orbit coupling, a Hubbard U or long-range dispersion forces.", "caveats": ["Its PAW files were made for PBE, and in tests two programs' LDA formation energies typically differed by 0.01 eV per atom, and by 0.02 in oxides."]}, "values": {"volume_Å3_per_atom": 20.66, "density_g_per_cm3": 3.95, "formation_energy_eV_per_atom": -0.145, "band_gap_eV": 1.26, "least_direct_gap_eV": 1.52, "magnetic_order": "none"}, "structure": {"cell": {"a": 3.924, "b": 9.186, "c": 12.087, "beta": 108.46}, "sites": [["As", "4e", 0.1183, 0.3108, 0.2393], ["As", "4e", 0.3905, 0.175, 0.0127], ["S", "4e", 0.0803, 0.7022, 0.1193], ["S", "4e", 0.1572, 0.0918, 0.155], ["S", "4e", 0.3977, 0.6136, 0.8983]], "relaxed_in": "LDA", "starting_structure": "a measured one from the Crystallography Open Database", "before_relaxation": {"space_group": "P2_1/c", "cell": {"a": 4.256, "b": 9.577, "c": 12.191, "beta": 109.75}, "sites": [["As", "4e", 0.098, 0.3083, 0.2353], ["As", "4e", 0.374, 0.1788, 0.0132], ["S", "4e", 0.0634, 0.7065, 0.1223], ["S", "4e", 0.1627, 0.1028, 0.1526], ["S", "4e", 0.3934, 0.6213, 0.9015]]}}, "measured": ["Measured at an unlisted temperature: a = 4.256 Å, b = 9.577 Å, c = 12.191 Å and β = 109.75° (Mullen and Nowacki, Zeitschrift für Kristallographie 136, 48, 1972; COD 9008211). The relaxed volume is 11.6% smaller. In the measured cell, the relaxed fractional coordinates put every atom within 0.12 Å of its measured place."], "notes_on_the_results": {"notes": ["Relaxed As₂S₃: space group P2_1/c, 20 atoms in the primitive cell, 20.66 Å³ per atom, 3.95 g/cm³", "Neighbours: As1 has 3 S (2 at 2.28 and 1 at 2.32 Å) [AsS₃ trigonal pyramid]. As2 has 3 S (1 at 2.25 and 2 at 2.32 Å) [AsS₃ trigonal pyramid]. S1 has 2 As at 2.32 Å (85° apart). S2 has 2 As at 2.28 and 2.32 Å (98° apart). S3 has 2 As at 2.25 and 2.28 Å (101° apart).", "The strongest bonds, judged by their lengths, form layers, and the shortest contact between those is S–S at 3.13 Å.", "DFT ends in this structure both from the starting structure and from a learned potential's guess.", "Formation energy: −0.145 eV per atom, from grey As (space group R-3m) and orthorhombic S₈ (space group Fddd).", "Magnetism: no moments survive from a start with parallel spins.", "Band gap (LDA): 1.26 eV, indirect, from a point near k = (0.31, 0, −0.06) to a point near k = (0.11, 0.3, −0.37). The least direct gap is 1.52 eV, at a point near k = (0.24, 0.31, −0.27). Here k is in the reciprocal axes of the conventional cell."]}, "run_times": {"this_calculation": ["LDA single point, 2 runs (20 atoms, 20 k-points, spin-polarised): 54 to 71 s each on 4 vCPUs (Intel Xeon).", "LDA relaxation, 4 runs (20 atoms): from 65 s (16 k-points, 7 steps) to 5.2 min (20 k-points, 19 steps) on 4 vCPUs (Intel Xeon), summing to 10 min.", "LDA relaxation (20 atoms, 96 k-points, 4 steps): 48 s on 16 vCPUs (AMD EPYC).", "LDA single point with band energies, 3 runs (20 atoms, 24 k-points): from 8 s (bands at 70 k-points) to 15 s (bands at 83 k-points) on 16 vCPUs, summing to 37 s.", "LDA single point with band energies, 2 runs (20 atoms, 24 k-points, bands at 34 k-points): 24 to 26 s each on 4 vCPUs (AMD EPYC).", "Together these used 76 vCPU-minutes."]}}